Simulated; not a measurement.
{"formula": "Sc3InGa2", "space_group": "P4/mmm", "property": "relaxed structure and formation energy", "method": {"name": "r²SCAN", "program": "dft", "known_error": "On alloys and other crystals with few anions or none in our tests, it missed measured formation enthalpies by 0.05 eV per atom and volumes by 1.5% on average. Its competing phases and elements may have used any of our builds. Put on one zero, their energies agreed within 0.13 meV per atom in nine of ten, but about one magnetic run in fifty ended in another state."}, "notes": ["The hull is built from a list of measured and predicted phases of these elements, in the same method. Most of those were relaxed by a learned potential and then loosely by DFT, which in a few left the potential's cell as it was.", "In our tests the cohesive energies of 22 transition metals missed by 0.4 eV per atom on average, and a compound carries its elements' errors in proportion.", "The states at the Fermi level are averaged over about 0.1 eV.", "A label such as Sc1 counts that element's sites, in the structure's order.", "The formation energy is relative to hcp Sc (ferromagnetic in r²SCAN, unlike the real metal; the moments lower that metal by about 40 meV per Sc atom), tetragonal In and α-Ga.", "Our list of phases has no other structure of this formula, so none was compared."], "caution": "Some of these results are doubtful; see the notes after them.", "values": {"formation_energy_eV_per_atom": -0.606, "energy_above_hull_meV_per_atom": 35, "cohesive_energy_eV_per_atom": 3.97, "band_gap_eV": 0.0, "states_at_fermi_level_per_eV_per_atom": 0.56, "unenhanced_sommerfeld_coefficient_mJ_per_K2_per_mol_of_atoms": 1.33, "density_g_per_cm3": 5.44, "volume_Å3_per_atom": 19.81, "magnetic_order": "antiferromagnetic", "kind_of_order_is_decided_in_this_method": false, "net_moment_μB_per_formula_unit": 0.0, "dimensions_of_bonding": 3, "is_polar": false, "nearest_neighbours_Å": {"Sc–Ga": 2.91, "In–In": 3.11}, "neighbours": {"Sc1": "8 Ga at 2.94 Å and 4 Sc at 3.11 Å [cuboctahedron]", "Sc2": "4 Ga at 2.91 Å, 4 Sc at 3.11 Å and 4 In at 3.16 Å [cuboctahedron]", "In": "4 In at 3.11 Å and 8 Sc at 3.16 Å [cuboctahedron]", "Ga": "8 Sc (4 at 2.91 and 4 at 2.94 Å) and 4 Ga at 3.11 Å [cuboctahedron]"}, "lowest_mixture_of_other_formulas": [{"formula": "ScGa", "space_group": "Cmcm", "share_of_atoms": 0.667, "formation_energy_eV_per_atom": -0.683, "structure_is_from": "the Materials Project"}, {"formula": "ScIn", "space_group": "P4/mmm", "share_of_atoms": 0.333, "formation_energy_eV_per_atom": -0.556, "structure_is_from": "the Materials Project"}], "energy_above_that_mixture_meV_per_atom": 35}, "structure": {"cell": {"a": 3.112, "c": 12.273}, "sites": [["Sc", "1a", 0, 0, 0], ["Sc", "2g", 0, 0, 0.3149], ["In", "1d", 0.5, 0.5, 0.5], ["Ga", "2h", 0.5, 0.5, 0.1592]], "relaxed_in": "r²SCAN", "before_relaxation": {"source": "a calculated one from the Alexandria database", "space_group": "P4/mmm", "cell": {"a": 3.263, "c": 11.34}, "sites": [["Sc", "1a", 0, 0, 0], ["Sc", "2g", 0, 0, 0.3165], ["In", "1d", 0.5, 0.5, 0.5], ["Ga", "2h", 0.5, 0.5, 0.1594]]}}, "notes_on_the_results": {"notes": ["DFT reaches this structure both by itself and after a learned potential has taken the relaxation's first steps. No distortion of lower symmetry was looked for, except any that an order of spins or orbitals brings, so the crystal may be unstable against one.", "The magnetic order is undecided, since the lowest states are too close to rank with confidence. DFT often gives a metal weak moments that the real one lacks, so this one's may not be real."]}, "run_times": {"relaxation_and_ground_state": ["The learned potential PET-MAD, first guess at the structure, which DFT may not use (6 atoms): 18 s on 4 vCPUs (AMD EPYC).", "r²SCAN single point, 25 runs: from 6 s (6 atoms, 256 k-points, light settings) to 28 s (6 atoms, 784 k-points, spin-polarised) on 4 vCPUs (AMD EPYC), summing to 6.6 min.", "r²SCAN single point, 2 runs (spin-polarised): 13 s (12 atoms, 392 k-points) and 21 s (24 atoms, 108 k-points, light settings) on 16 vCPUs (AMD EPYC).", "r²SCAN relaxation, 5 runs (spin-polarised): from 14 s (6 atoms, 288 k-points, 5 steps) to 22 s (12 atoms, 392 k-points, 4 steps) on 16 vCPUs (AMD EPYC), summing to 78 s.", "r²SCAN relaxation, 2 runs (6 atoms, spin-polarised): 13 s (144 k-points, 3 steps) and 26 s (128 k-points, 6 steps) on 4 vCPUs (AMD EPYC).", "r²SCAN single point with band energies (12 atoms, 392 k-points, bands at 120 k-points, spin-polarised): 17 s on 16 vCPUs (AMD EPYC).", "Together these used 64 vCPU-minutes."]}}